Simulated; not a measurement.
{"subject": "A step of wet etching: the Si–O bond of Si(OSiH₃)₂(O⁻)–OSiH₃, attacked in water by F⁻, with 3 further water molecules", "context": "The cluster is a free molecule that stands for one site of SiO₂ in an alkali, with no lattice to hold it. The etchant is met in ammonium fluoride and buffered HF. Clusters and etchants are crossed systematically, so this needn't be a workable etch, and one step's rate isn't a film's etch rate.", "cluster_smiles": "[O-][Si:1](O[SiH3])(O[SiH3])[O:2][SiH3]", "etchant_smiles": "[F-:3]", "numbered_atoms": "1 is the centre, 2 leaves it, and 3 or an atom like it attacks. Protons on N, O, S and halogens are free to move, so the names are of the starting forms.", "total_charge": -2, "method": {"search": "A learned potential (OrbMol-v2), with a correction for the solvent that we fitted to DFT, searched at random for the complexes, intermediates and saddles, with protons passing directly or by way of the other molecules. It kept only paths on which the named etchant breaks the named bond, though a water may bind the centre too, and which leave the cluster's other bonds whole. So an attack by another of the molecules, on another bond or on a capping group may be faster. Most of that search ran on a quicker network that we taught to copy the potential, which then refined the lowest. All structures are closed shells, so no path by way of radicals, or of the solid's own electrons and holes, was searched.", "structures_and_vibrations": "B3LYP-D4 in PySCF, in a C-PCM continuum of water with SMD's radii (but at least 2 Å for metals), then converged the lowest candidates, followed each saddle downhill to both its ends by relaxations in short steps, and gave the vibrations, by differences of its forces. Its basis is def2-SVP on H to F, and def2-TZVP on heavier atoms without the main groups' f functions, with diffuse functions on N, chalcogens and halogens. Every structure, vibration and energy here is from DFT or beyond. ", "energies": "Final energies are single points by PySCF, in the def2-TZVPD basis with density fitting, in SMD's continuum of water at 25 °C, with SMD18's radii for Br and I and at least 2 Å for each metal. Elements past Kr have def2's scalar-relativistic core potentials, and there is no other relativity, no spin–orbit coupling and no counterpoise correction. The second continuum is C-PCM, with 1.2 times the van der Waals radii (1.32 Å for H, and at least 2.4 Å for metals) and no surface tensions. The values in a vacuum are on the same structures. There most ions with two or more negative charges don't bind their last electrons, which only the basis holds in. CCSD(T) is a composite estimate of its basis limit in a vacuum, with ωB97M-V's solvation energy added: Hartree–Fock in quadruple zeta, MP2's correlation extrapolated from triple and quadruple zeta (both by PySCF), and Psi4's DLPNO-CCSD(T) less its local MP2 in triple zeta, with its normal cut-offs, but for a tight one on pairs and looser ones on triples. The bases are jun-cc-pV(n+d)Z for H, B to F and Al to Cl, cc-pwCVnZ for the d block, and aug-cc-pwCVnZ less its highest diffuse shell for the heavier p block, with core potentials from Cu on. The d block's outer cores and the heavier p block's d shells are correlated, and other cores are frozen. On 14 small reactions of ours, the local approximation was 0.014 eV (0.6% of their mean size) from canonical CCSD(T) on average, and at most 0.04 eV (3%), and bound every complex a little too weakly.", "charges_and_bond_orders": "Charges, Wiberg's bond orders (both in intrinsic atomic orbitals) and frontier levels are ωB97M-V's in SMD. Atoms are numbered by their lines in that point's own structure, and angles are in degrees.", "free_energies": "A free energy adds to each method's energy the zero-point and thermal terms of a rigid rotor and harmonic oscillator, with Grimme's free-rotor entropy for soft modes, at 1 mol/L. Each state is the lowest arrangement that was found for it, with no symmetry number or entropy of conformers, so values are for one bond. Changes of conformer and of hydrogen bonds, the moves of protons away from an intermediate's centre or within the reactants' and products' complexes, and a metal's uptake of water are all taken to be fast.", "barriers_and_rates": "The barrier is the largest rise in free energy along the path, from the separate reactants, their complex, or any intermediate that is reached before that rise's top. B3LYP-D4, with estimated thermal terms, judges which minima off the path are so reached. But where such a minimum seemed deep enough to raise the barrier, and its way in lay within about 30 kJ/mol of that top, ωB97M-V at 25 °C settles it for all methods. Every method's barrier is along the path that is lowest by ωB97M-V, which needn't be its own lowest. Rates are Eyring's, with no tunnelling or recrossing. The continuum is that of pure water at 25 °C at every temperature, which is a rough stand-in for a hot or concentrated bath, and its own entropy is counted in the energy. Bringing molecules together costs a gas's entropy here, so a barrier from the separate reactants probably grows too fast with temperature, by roughly 15 kJ/mol in 100 K, and these rates give no reliable activation energy."}, "known_errors": "These calculations missed their check against measurements, in every method. On 31 measured rates of molecules in water, ωB97M-V's barriers are 13 kJ/mol (17%) off on average, which is over a hundredfold in rate. It orders 49 of 53 clearly different pairs of molecules' rates rightly, but its differences are about as far off as the measured ones are large. Against 19 etch rates of Si, Ge and their compounds, each taken as one site's barrier, it's 27 kJ/mol (30%) off, and orders only 16 of 21 clear pairs rightly, so it doesn't predict selectivities. Its 22 activation energies are 30 kJ/mol (51%) too low on average. No molecule tested an oxidation, fluoride's attack on Si, or any bond of Si or Ge but Si–O, and nothing tested HfO₂, ZrO₂, a low-k film or any III–V compound but AlN. For Si–O bonds, ωB97M-V's barriers are 13 kJ/mol (19%) too high on average for four methylsiloxanes with H₃O⁺ and OH⁻, but 30 (30%) too low against six etch rates of silica. In our own tests, three new searches in place of the one, with an earlier and less thorough way of following them up, moved 102 barriers by 4 kJ/mol (6%) on average, 13 of them by over 10, and by at most 26. Converging and vibrating the structures again in a triple-zeta basis on every atom moved 21 smaller cases' barriers by 1.2 kJ/mol (1.4%) on average, and by at most 4. The forces leave out the grid's response. Adding it, on a finer grid, moved 34 structures' free energies by 0.3 kJ/mol on average (0.4% of a typical barrier), and by at most 3.", "separate_reactants": {"about": "The zero of every level is the cluster alone at 1 mol/L, and the etchant together with its waters at 1 mol/L, each in the continuum.", "cluster": {"centre": "Si2", "centre's_charge": 1.85, "centre's_neighbours": [{"atoms": "Si2–O7", "group": "O(Si), which leaves", "length_ang": 1.66, "bond_order": 0.65, "charge": -1.03, "hydrogen_bonds_accepted": 0}, {"atoms": "Si2–O1", "group": "O", "length_ang": 1.563, "bond_order": 1.13, "charge": -1.21, "hydrogen_bonds_accepted": 0, "angle_from_the_leaving_atom": 115}, {"atoms": "Si2–O3", "group": "O(Si)", "length_ang": 1.662, "bond_order": 0.65, "charge": -1.03, "hydrogen_bonds_accepted": 0, "angle_from_the_leaving_atom": 105}, {"atoms": "Si2–O5", "group": "O(Si)", "length_ang": 1.666, "bond_order": 0.63, "charge": -1.03, "hydrogen_bonds_accepted": 0, "angle_from_the_leaving_atom": 103}], "highest_filled_eV": -9.798, "lowest_empty_eV": 0.889}, "etchant_with_its_waters": {"molecules": "F⁻ + 3 H₂O", "highest_filled_eV": -11.043, "imaginary_modes_counted_as_real_per_cm": ["44i"]}}, "mechanism": "associative: the centre takes a new group, and the bond breaks afterwards", "lowest_path_found": [{"point": "the reactants' complex", "molecules": "Si₄H₉O₄⁻ + F⁻ + 3 H₂O", "free_energy_at_25_C_kJ_per_mol": {"ωB97M-V": 26.1, "PBE0-D3(BJ)": 24.5, "r²SCAN-D4": 18.3, "LC-ωPBE-D3(BJ)": 28.3, "ωB97M-V in C-PCM": 20.4}, "energy_without_thermal_terms_by_ωB97M-V_kJ_per_mol": -51.2, "centre": "Si2", "centre's_charge": 1.86, "centre's_neighbours": [{"atoms": "Si2–O7", "group": "O(Si), which leaves", "length_ang": 1.666, "bond_order": 0.64, "charge": -1.02, "hydrogen_bonds_accepted": 1}, {"atoms": "Si2–O1", "group": "O", "length_ang": 1.568, "bond_order": 1.04, "charge": -1.1, "hydrogen_bonds_accepted": 2, "angle_from_the_leaving_atom": 113}, {"atoms": "Si2–O3", "group": "O(Si)", "length_ang": 1.653, "bond_order": 0.67, "charge": -1.02, "hydrogen_bonds_accepted": 0, "angle_from_the_leaving_atom": 105}, {"atoms": "Si2–O5", "group": "O(Si)", "length_ang": 1.649, "bond_order": 0.67, "charge": -1.02, "hydrogen_bonds_accepted": 0, "angle_from_the_leaving_atom": 105}]}, {"point": "saddle 1", "what": "Between the two ends of its descents, Si2–F9 forms.", "unstable_mode_per_cm": "142i", "that_mode_mostly_changes": ["Si2–F9"], "free_energy_at_25_C_kJ_per_mol": {"ωB97M-V": 66.5, "PBE0-D3(BJ)": 74.7, "r²SCAN-D4": 59.7, "LC-ωPBE-D3(BJ)": 76.0, "ωB97M-V in C-PCM": 60.8}, "energy_without_thermal_terms_by_ωB97M-V_kJ_per_mol": -12.9, "centre": "Si2", "centre's_charge": 1.83, "centre's_neighbours": [{"atoms": "Si2–O7", "group": "O(Si), which leaves", "length_ang": 1.74, "bond_order": 0.55, "charge": -1.03, "hydrogen_bonds_accepted": 0}, {"atoms": "Si2–O1", "group": "O", "length_ang": 1.598, "bond_order": 0.93, "charge": -1.08, "hydrogen_bonds_accepted": 2, "angle_from_the_leaving_atom": 101}, {"atoms": "Si2–O3", "group": "O(Si)", "length_ang": 1.673, "bond_order": 0.66, "charge": -1.01, "hydrogen_bonds_accepted": 0, "angle_from_the_leaving_atom": 94}, {"atoms": "Si2–O5", "group": "O(Si)", "length_ang": 1.678, "bond_order": 0.64, "charge": -1.02, "hydrogen_bonds_accepted": 0, "angle_from_the_leaving_atom": 94}, {"atoms": "Si2–F9", "group": "F", "length_ang": 2.091, "bond_order": 0.25, "charge": -0.66, "hydrogen_bonds_accepted": 1, "angle_from_the_leaving_atom": 170}]}, {"point": "intermediate 1", "what": "an adduct", "molecules": "Si₄H₉O₄F²⁻ + 3 H₂O", "free_energy_at_25_C_kJ_per_mol": {"ωB97M-V": 48.7, "PBE0-D3(BJ)": 53.7, "r²SCAN-D4": 43.1, "LC-ωPBE-D3(BJ)": 54.1, "ωB97M-V in C-PCM": 41.2}, "energy_without_thermal_terms_by_ωB97M-V_kJ_per_mol": -25.1, "centre": "Si2", "centre's_charge": 1.85, "centre's_neighbours": [{"atoms": "Si2–O7", "group": "O(Si), which leaves", "length_ang": 1.835, "bond_order": 0.45, "charge": -1.02, "hydrogen_bonds_accepted": 0}, {"atoms": "Si2–O1", "group": "O", "length_ang": 1.624, "bond_order": 0.83, "charge": -1.03, "hydrogen_bonds_accepted": 3, "angle_from_the_leaving_atom": 95}, {"atoms": "Si2–O3", "group": "O(Si)", "length_ang": 1.696, "bond_order": 0.64, "charge": -1.02, "hydrogen_bonds_accepted": 0, "angle_from_the_leaving_atom": 88}, {"atoms": "Si2–O5", "group": "O(Si)", "length_ang": 1.696, "bond_order": 0.64, "charge": -1.02, "hydrogen_bonds_accepted": 0, "angle_from_the_leaving_atom": 88}, {"atoms": "Si2–F9", "group": "F", "length_ang": 1.752, "bond_order": 0.46, "charge": -0.67, "hydrogen_bonds_accepted": 0, "angle_from_the_leaving_atom": 171}]}, {"point": "saddle 2", "what": "Between the two ends of its descents, Si4–O7 forms and Si2–O7 breaks.", "unstable_mode_per_cm": "163i", "that_mode_mostly_changes": ["Si2–O7"], "free_energy_at_25_C_kJ_per_mol": {"ωB97M-V": 75.2, "PBE0-D3(BJ)": 80.6, "r²SCAN-D4": 68.1, "LC-ωPBE-D3(BJ)": 84.8, "ωB97M-V in C-PCM": 67.2}, "energy_without_thermal_terms_by_ωB97M-V_kJ_per_mol": -2.1, "centre": "Si2", "centre's_charge": 1.87, "centre's_neighbours": [{"atoms": "Si2–O7", "group": "O(Si), which leaves", "length_ang": 2.29, "bond_order": 0.21, "charge": -1.03, "hydrogen_bonds_accepted": 1}, {"atoms": "Si2–O1", "group": "O", "length_ang": 1.584, "bond_order": 0.97, "charge": -1.09, "hydrogen_bonds_accepted": 2, "angle_from_the_leaving_atom": 89}, {"atoms": "Si2–O3", "group": "O(Si)", "length_ang": 1.659, "bond_order": 0.68, "charge": -1.02, "hydrogen_bonds_accepted": 0, "angle_from_the_leaving_atom": 79}, {"atoms": "Si2–O5", "group": "O(Si)", "length_ang": 1.662, "bond_order": 0.65, "charge": -1.01, "hydrogen_bonds_accepted": 0, "angle_from_the_leaving_atom": 82}, {"atoms": "Si2–F9", "group": "F", "length_ang": 1.696, "bond_order": 0.51, "charge": -0.64, "hydrogen_bonds_accepted": 0, "angle_from_the_leaving_atom": 169}], "other_changing_bonds": [{"atoms": "Si4–O7", "length_ang": 2.604, "bond_order": 0.09}], "other_imaginary_modes_counted_as_real_per_cm": ["107i"]}, {"point": "the products' complex", "molecules": "Si₃H₆O₃F⁻ + SiH₃O⁻ + 3 H₂O", "free_energy_at_25_C_kJ_per_mol": {"ωB97M-V": 45.6, "PBE0-D3(BJ)": 43.8, "r²SCAN-D4": 32.6, "LC-ωPBE-D3(BJ)": 55.3, "ωB97M-V in C-PCM": 38.4}, "energy_without_thermal_terms_by_ωB97M-V_kJ_per_mol": -29.5, "centre": "Si2", "centre's_charge": 1.91, "centre's_neighbours": [{"atoms": "Si2–O7", "group": "O(Si), which leaves", "length_ang": 4.482, "bond_order": 0, "charge": -1.06, "hydrogen_bonds_accepted": 3}, {"atoms": "Si2–O1", "group": "O", "length_ang": 1.565, "bond_order": 1.05, "charge": -1.11, "hydrogen_bonds_accepted": 2}, {"atoms": "Si2–O3", "group": "O(Si)", "length_ang": 1.653, "bond_order": 0.66, "charge": -1.02, "hydrogen_bonds_accepted": 1}, {"atoms": "Si2–O5", "group": "O(Si)", "length_ang": 1.632, "bond_order": 0.7, "charge": -1.02, "hydrogen_bonds_accepted": 0}, {"atoms": "Si2–F9", "group": "F", "length_ang": 1.633, "bond_order": 0.59, "charge": -0.6, "hydrogen_bonds_accepted": 0}]}], "barrier": {"at_25_C_kJ_per_mol": {"ωB97M-V": 75.2, "PBE0-D3(BJ)": 80.6, "r²SCAN-D4": 68.1, "LC-ωPBE-D3(BJ)": 84.8, "ωB97M-V in C-PCM": 67.2}, "range_over_the_methods_kJ_per_mol": 17.6, "that_range_as_percent_of_ωB97M-V's_barrier": 23, "by_ωB97M-V_it_runs": "from the separate reactants to saddle 2", "its_parts_by_ωB97M-V_kJ_per_mol": {"energy_in_a_vacuum": 190.0, "the_continuum": -192.1, "zero_point_energy": 10.7, "thermal_enthalpy": -6.2, "minus_T_times_entropy": 72.8}, "the_same_rise_by_the_structures'_B3LYP-D4_kJ_per_mol": 91.5}, "rates": [{"celsius": 25, "barrier_by_ωB97M-V_kJ_per_mol": 75.2, "log10_of_the_rate_per_second_with_1_mol_per_L_of_etchant": {"ωB97M-V": -0.4, "PBE0-D3(BJ)": -1.3, "r²SCAN-D4": 0.9, "LC-ωPBE-D3(BJ)": -2.1, "ωB97M-V in C-PCM": 1.0}, "log10_of_the_dilute_rate_constant_from_the_separate_reactants_by_ωB97M-V_L_per_mol_s": -0.4}, {"celsius": 80, "barrier_by_ωB97M-V_kJ_per_mol": 87.6, "log10_of_the_rate_per_second_with_1_mol_per_L_of_etchant": {"ωB97M-V": -0.1, "PBE0-D3(BJ)": -0.9, "r²SCAN-D4": 1.0, "LC-ωPBE-D3(BJ)": -1.5, "ωB97M-V in C-PCM": 1.1}}], "net_reaction": {"about": "That bond's reaction with the neutral reagent, between separate molecules in the continuum with no explicit water, each at 1 mol/L but for water, which is pure. Against eight measured equilibria, ωB97M-V's net reactions are 28 kJ/mol (109%) too favourable for the four in which HF replaces a borate's OH, and 6 (47%) off on average for the rest. Against the NBS tables (Wagman et al., J. Phys. Chem. Ref. Data 11, Suppl. 2, 1982), ωB97M-V in SMD hydrates a lone HF 14 kJ/mol (43%) too weakly, and a water 4 kJ/mol (16%) too strongly, which by itself makes the side with HF too high.", "smiles": "F + [O-][Si](O[SiH3])(O[SiH3])O[SiH3] >> O[SiH3] + [O-][Si](F)(O[SiH3])O[SiH3]", "free_energy_at_25_C_kJ_per_mol": {"ωB97M-V": -36.9, "PBE0-D3(BJ)": -34.9, "r²SCAN-D4": -39.2, "LC-ωPBE-D3(BJ)": -33.4, "CCSD(T)": -36.3, "ωB97M-V in C-PCM": -35.6}, "energy_without_thermal_terms_by_ωB97M-V_kJ_per_mol": -31.2}, "other_saddles_or_held_points": {"about": "These are the structures' own B3LYP-D4 energies, with no thermal terms, above the reactants' complex. None is on the paths above.", "list": [{"between": ["intermediate 1", "a side reaction's product"], "is_a_saddle": true, "energy_kJ_per_mol": 59.3, "changing_bonds_ang": ["Si–F 2.06", "Si–F 2.54"]}, {"between": ["an adduct", "a side reaction's product"], "is_a_saddle": true, "energy_kJ_per_mol": 69.8, "changing_bonds_ang": ["Si–O 2.12", "Si–O 1.99"]}, {"between": ["the reactants' complex", "an adduct"], "is_a_saddle": true, "energy_kJ_per_mol": 71.5, "changing_bonds_ang": ["O–H 1.25", "Si–F 1.87", "O–H 1.18"]}, {"between": ["an adduct", "a side reaction's product"], "is_a_saddle": true, "energy_kJ_per_mol": 76.5, "changing_bonds_ang": ["Si–F 2.24", "Si–F 2.56"]}, {"between": ["the reactants' complex", "an adduct"], "is_a_saddle": true, "energy_kJ_per_mol": 81.7, "changing_bonds_ang": ["Si–O 2.26", "O–H 1.48", "O–H 1.05"]}, {"between": ["an adduct", "an adduct"], "is_a_saddle": true, "energy_kJ_per_mol": 83.6, "changing_bonds_ang": ["Si–F 2.42"]}, {"between": ["the products' complex", "an adduct"], "is_a_saddle": true, "energy_kJ_per_mol": 91.8, "changing_bonds_ang": ["Si–O 2.53"]}, {"between": ["an adduct", "an adduct"], "is_a_saddle": true, "energy_kJ_per_mol": 100.5, "changing_bonds_ang": ["Si–O 2.45", "O–H 1.53", "O–H 1.03"]}, {"between": ["the products' complex", "a side reaction's product"], "is_a_saddle": true, "energy_kJ_per_mol": 102.6, "changing_bonds_ang": ["Si–O 2.41", "Si–F 3.05"]}, {"between": ["the products' complex", "an adduct"], "is_a_saddle": true, "energy_kJ_per_mol": 106.6, "changing_bonds_ang": ["Si–O 2.49", "O–H 1.86"]}]}, "starts_in_the_search": 25900, "doubts": ["With a charge of -2, the continuum's errors are likely to be much larger than usual.", "Some of these results are doubtful; see the notes after them."], "series": ["Si(OSiH₃)₂R–OSiH₃, in which what changes is the group R on the centre", "Si(OSiH₃)₂(O⁻)–OSiH₃ with each etchant"], "structures_ang": {"the separate cluster": ["O -0.951 -1.653 2.028", "Si -0.443 -0.496 1.109", "O -1.613 0.626 0.743", "Si -1.959 1.651 -0.491", "O 0.141 -0.970 -0.378", "Si 0.017 -2.242 -1.405", "O 0.812 0.387 1.742", "Si 2.235 1.017 1.222", "H -2.246 0.897 -1.738", "H -3.155 2.440 -0.113", "H -0.825 2.576 -0.747", "H 0.744 -1.900 -2.650", "H 0.616 -3.464 -0.810", "H -1.405 -2.522 -1.732", "H 2.035 1.867 0.020", "H 3.200 -0.060 0.885", "H 2.796 1.846 2.315"], "the reactants' complex": ["O -0.441 1.334 1.477", "Si 0.478 0.752 0.347", "O 2.049 1.259 0.422", "Si 3.266 1.789 -0.545", "O -0.038 1.121 -1.175", "Si -0.336 0.503 -2.665", "O 0.571 -0.911 0.378", "Si 1.769 -2.045 0.369", "F -3.673 -0.921 1.413", "O -2.040 -1.998 -0.302", "O -3.055 1.556 0.690", "O -1.658 -0.486 3.096", "H 3.225 3.269 -0.654", "H 4.555 1.378 0.059", "H 3.147 1.202 -1.903", "H 0.224 -0.866 -2.787", "H 0.296 1.381 -3.680", "H -1.798 0.457 -2.908", "H 2.436 -2.104 1.693", "H 1.144 -3.354 0.068", "H 2.781 -1.723 -0.667", "H -2.677 -1.594 0.352", "H -1.166 -1.660 -0.037", "H -2.098 1.542 0.949", "H -3.363 0.646 0.935", "H -1.158 0.172 2.545", "H -2.441 -0.699 2.529"], "saddle 1": ["O 1.060 -0.333 -1.244", "Si 0.336 0.133 0.102", "O 0.351 1.727 0.607", "Si -0.611 3.000 0.203", "O -0.896 -0.820 0.725", "Si -0.843 -2.024 1.835", "O 1.502 -0.372 1.290", "Si 2.180 0.379 2.563", "F -1.236 0.883 -1.055", "O -2.278 -1.158 -2.355", "O 0.491 1.163 -3.306", "O 0.176 -2.564 -2.236", "H -0.083 4.124 1.032", "H -2.032 2.841 0.592", "H -0.493 3.447 -1.205", "H -0.488 -1.536 3.192", "H -2.208 -2.607 1.903", "H 0.101 -3.105 1.452", "H 3.106 1.471 2.156", "H 2.974 -0.624 3.324", "H 1.180 0.961 3.500", "H -1.506 -1.763 -2.369", "H -1.931 -0.372 -1.860", "H 0.754 0.566 -2.530", "H -0.351 1.512 -2.973", "H 0.198 -3.219 -1.522", "H 0.547 -1.710 -1.821"], "intermediate 1": ["O 0.564 0.508 -1.171", "Si 0.172 -0.880 -0.425", "O -1.350 -1.596 -0.641", "Si -2.709 -1.420 0.260", "O 1.278 -1.675 0.586", "Si 1.436 -1.573 2.216", "O -0.502 -0.056 1.069", "Si -0.632 1.506 1.476", "F 0.752 -1.891 -1.733", "O 1.682 0.312 -3.530", "O -1.424 1.732 -2.377", "O 2.814 1.617 -0.389", "H -3.235 -0.033 0.304", "H -2.580 -1.941 1.644", "H -3.746 -2.248 -0.418", "H 2.569 -2.478 2.562", "H 0.251 -2.063 2.963", "H 1.807 -0.223 2.708", "H 0.677 2.211 1.574", "H -1.488 2.297 0.549", "H -1.265 1.589 2.824", "H 1.748 -0.639 -3.698", "H 1.246 0.355 -2.616", "H -0.674 1.269 -1.885", "H -1.965 2.123 -1.676", "H 2.640 1.998 0.483", "H 1.935 1.199 -0.658"], "saddle 2": ["O -1.129 1.825 0.228", "Si 0.400 1.425 0.119", "O 1.109 1.063 -1.336", "Si 1.166 -0.294 -2.267", "O 1.161 0.799 1.457", "Si 2.593 0.983 2.227", "O -0.239 -0.761 -0.124", "Si 0.331 -1.881 0.886", "F 1.161 2.938 0.216", "O -2.664 1.379 -1.885", "O -2.467 -1.387 -1.328", "O -2.707 0.427 1.768", "H 1.995 0.142 -3.433", "H 1.906 -1.432 -1.675", "H -0.124 -0.725 -2.847", "H 2.723 -0.111 3.220", "H 2.662 2.283 2.943", "H 3.728 0.908 1.272", "H -0.172 -1.749 2.288", "H 1.820 -1.951 0.978", "H -0.098 -3.248 0.440", "H -2.068 1.595 -1.107", "H -2.717 0.402 -1.835", "H -1.589 -1.160 -0.873", "H -2.215 -1.907 -2.105", "H -2.073 0.937 1.166", "H -2.490 -0.502 1.607"], "the products' complex": ["O -0.133 -0.904 -2.206", "Si -0.920 0.434 -2.007", "O -0.104 1.611 -1.183", "Si 1.171 2.644 -1.376", "O -2.361 0.283 -1.254", "Si -3.457 0.854 -0.174", "O 1.127 -1.381 1.544", "Si 1.899 -2.048 2.784", "F -1.278 1.146 -3.432", "O 2.266 -0.891 -0.854", "O -0.279 0.851 1.668", "O -0.616 -2.619 -0.098", "H 0.657 4.000 -1.683", "H 1.937 2.680 -0.110", "H 2.042 2.187 -2.485", "H -4.769 0.980 -0.854", "H -3.042 2.182 0.339", "H -3.583 -0.099 0.953", "H 1.367 -3.400 3.152", "H 3.362 -2.248 2.525", "H 1.818 -1.228 4.036", "H 1.446 -0.878 -1.406", "H 1.915 -1.070 0.059", "H -0.249 1.178 0.753", "H 0.260 0.005 1.645", "H 0.013 -2.219 0.560", "H -0.491 -2.050 -0.897"]}, "notes_on_the_results": {"doubts": ["For saddle 2: a further imaginary mode of 107i cm⁻¹ remained, though it was pushed along that mode and relaxed again."]}, "run_times": ["search by a learned potential (OrbMol-v2) plus a model of solvation, 3 runs (27 atoms): 604 to 756 s each on 32 vCPUs (AMD EPYC, Intel Xeon).", "convergence of saddles, with the descents to their ends, by B3LYP-D4 in C-PCM water, in PySCF, 23 runs (27 atoms): 346 to 2,120 s each on 16 vCPUs (AMD EPYC, Intel Xeon).", "relaxation of the lowest candidates by B3LYP-D4 in C-PCM water, in PySCF, 5 runs (27 atoms): 460 to 582 s each on 16 vCPUs (AMD EPYC, Intel Xeon).", "vibrations by B3LYP-D4 in C-PCM water, in PySCF, 5 runs (27 atoms): 490 to 920 s each on 32 vCPUs (AMD EPYC, Intel Xeon).", "def2-TZVPD single points in PySCF, in four functionals in SMD water, and in ωB97M-V also in C-PCM and a vacuum, 9 runs (27 atoms): 570 to 894 s each on 8 vCPUs (AMD EPYC, Intel Xeon).", "search by a learned potential (OrbMol-v2) plus a model of solvation, 3 runs (10 to 17 atoms): 137 to 170 s each on 16 vCPUs (AMD EPYC, Intel Xeon).", "relaxation of the lowest candidates by B3LYP-D4 in C-PCM water, in PySCF (17 atoms): 194 s on 8 vCPUs (AMD EPYC).", "vibrations by B3LYP-D4 in C-PCM water, in PySCF, 2 runs (13 to 17 atoms): 131 to 347 s each on 16 vCPUs (AMD EPYC).", "relaxation of the lowest candidates by B3LYP-D4 in C-PCM water, in PySCF, 4 runs (2 to 13 atoms): 12 to 177 s each on 4 vCPUs (AMD EPYC, Intel Xeon).", "vibrations by B3LYP-D4 in C-PCM water, in PySCF, 3 runs (2 to 10 atoms): 7 to 75 s each on 4 vCPUs (AMD EPYC, Intel Xeon).", "search by a learned potential (OrbMol-v2) plus a model of solvation, 2 runs (2 to 6 atoms): 11 to 18 s each on 4 vCPUs (AMD EPYC).", "def2-TZVPD single points in PySCF, in four functionals in SMD water, and in ωB97M-V also in C-PCM and a vacuum, 5 runs (2 to 17 atoms): 11 to 318 s each on 4 vCPUs (AMD EPYC, Intel Xeon)."]}